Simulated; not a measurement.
{"formula": "CsCu2I3", "space_group": "Cmcm", "property": "effective masses", "method": {"name": "r²SCAN+rVV10 without spin–orbit coupling or phonons, as the bare bands' conductivity masses, averaged over each edge's carriers at 300 K", "program": "The DFT code and BoltzTraP2 26.3.1", "known_error": "In our tests against HSE06 with spin–orbit coupling, r²SCAN's mean masses were 8% off for the electrons of 12 semiconductors and 13% off for the holes of nine, which were mostly too light."}, "notes": ["A carrier's mass is the harmonic mean over directions.", "The distance to the next band is the least at one k-point, among the states within 0.1 eV of the edge.", "Spin–orbit coupling on its heavy atoms can change the masses markedly.", "The remaining notes are on the crystal's structure and ground state.", "r²SCAN binds monovalent Cu in halides too weakly against divalent Cu and the metal, by 0.3 to 0.5 eV for each Cu atom in our tests against measurement. So it makes the real CuCl, CuBr and CuI unstable, and halides with less Cu too stable.", "r²SCAN+rVV10 puts Cu's and Ag's filled d levels too high, so such a compound's gap is typically 1 to 2 eV too narrow, and can close."], "values": {"electron_mass_mₑ": 0.33, "electron_masses_by_direction_mₑ": {"along a": 0.3, "along b": 0.32, "along c": 0.39}, "electron_density_of_states_mass_mₑ": 0.32, "effective_density_of_conduction_states_at_300_K_per_cm3": 4.6e+18, "conduction_bottom_at": "Γ", "distance_to_the_next_conduction_band_eV": 0.38, "hole_mass_mₑ": 1.4, "hole_masses_by_direction_mₑ": {"along a": 1.1, "along c": 1.6, "along b": 1.8}, "hole_density_of_states_mass_mₑ": 1.3, "effective_density_of_valence_states_at_300_K_per_cm3": 3.8e+19, "valence_top_at": "Γ", "distance_to_the_next_valence_band_eV": 0.36}, "structure": {"cell": {"a": 10.077, "b": 13.066, "c": 6.178}, "sites": [["Cs", "4c", 0, 0.1625, 0.25], ["Cu", "8e", 0.3709, 0, 0], ["I", "4c", 0, 0.63, 0.25], ["I", "8g", 0.2219, 0.8846, 0.25]], "relaxed_in": "r²SCAN+rVV10", "starting_structure": "a measured one from the Crystallography Open Database"}, "ground_state": {"method": "r²SCAN+rVV10", "program": "dft", "energy_above_hull_meV_per_atom": 6, "magnetic_order": "none"}, "run_times": {"this_property": ["r²SCAN+rVV10 single point with band energies, 6 runs (12 atoms, 24 k-points): from 12 s (bands at 33 k-points) to 26 s (bands at 320 k-points) on 16 vCPUs (AMD EPYC), summing to 1.9 min.", "BoltzTraP2, band interpolation and Boltzmann transport (12 atoms, 5 bands, 291 irreducible k-points): 8 s on 4 vCPUs (Intel Xeon).", "Together these used 31 vCPU-minutes."]}}